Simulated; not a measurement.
{"formula": "K2SmP2S7", "space_group": "C2", "property": "effective masses", "method": {"name": "r²SCAN+rVV10 without spin–orbit coupling or phonons, as the bare bands' conductivity masses, averaged over each edge's carriers at 300 K", "program": "Our DFT code and BoltzTraP2 26.3.1", "known_error": "We have no test with 4f electrons in the core, and in our tests against HSE06 with spin–orbit coupling, r²SCAN's mean masses were 8% off for the electrons of 12 semiconductors and 13% off for the holes of nine, which were mostly too light."}, "notes": ["A carrier's mass is the harmonic mean over directions.", "The distance to the next band is the least at one k-point, among the states within 0.1 eV of the edge.", "Real 4f levels, which are left out, can lie within the gap, and then take the place of a band edge.", "Coordinates of k are in the reciprocal axes of the conventional cell.", "The remaining notes are on the crystal's structure and ground state.", "Sm is calculated as trivalent, with its 4f electrons held in the core, so their moment and levels are left out. Its PAW file is pslibrary's, regenerated with an added f projector that was set by agreement with VASP.", "Sm's empty 4f level may really lie below the conduction band, and narrow the gap.", "The gap in r²SCAN+rVV10 is usually too narrow, unless a real 4f level lies inside it."], "caution": "The crystal's structure or ground state is in some doubt; see the notes after the results.", "structure": {"cell": {"a": 22.51, "b": 6.695, "c": 8.484, "beta": 78.05}, "sites": [["K", "4c", 0.0263, 0, 0.2248], ["K", "4c", 0.1942, -0.0314, 0.637], ["Sm", "4c", 0.1558, 0.4847, 0.0482], ["P", "4c", 0.0304, 0.4971, 0.8796], ["P", "4c", 0.2004, 0.03, 0.226], ["S", "4c", 0.024, 0.4942, 0.279], ["S", "4c", 0.0819, 0.2483, 0.8832], ["S", "4c", 0.0821, 0.7446, 0.888], ["S", "4c", 0.2173, 0.4868, 0.7152], ["S", "4c", 0.1447, 0.7919, 0.2926], ["S", "4c", 0.1591, 0.276, 0.3401], ["S", "4c", 0.2166, 0.0917, 0.9824]], "relaxed_in": "r²SCAN+rVV10", "starting_structure": "a calculated one from the Materials Project"}, "values": {"electron_mass_mₑ": 1.4, "electron_masses_by_direction_mₑ": {"along b": 0.76, "at 2° from [101]": 1.6, "at 20° from the normal to the ab plane": 6.0}, "electron_density_of_states_mass_mₑ": 2.4, "effective_density_of_conduction_states_at_300_K_per_cm3": 9.1e+19, "conduction_bottom_at": "near k = (0.5, 0, 0.43)", "distance_to_the_next_conduction_band_eV": 0.12, "hole_mass_mₑ": 1.6, "hole_masses_by_direction_mₑ": {"along b": 0.83, "along a": 1.6, "normal to the ab plane": 16}, "hole_density_of_states_mass_mₑ": 3.0, "effective_density_of_valence_states_at_300_K_per_cm3": 1.3e+20, "valence_top_at": "near k = (0.57, 0, 0.24)", "distance_to_the_next_valence_band_eV": 0.01}, "ground_state": {"method": "r²SCAN+rVV10", "program": "our DFT code", "energy_above_hull_meV_per_atom": 0, "magnetic_order_without_4f_moments": "none"}, "notes_on_the_results": {"notes": ["The remaining notes are on the crystal's structure and ground state.", "The crystal's relaxation moved far from the starting structure."]}, "run_times": {"this_property": ["Our DFT code, r²SCAN+rVV10 single point with band energies, 6 runs (24 atoms, 15 k-points): from 11 s (bands at 5 k-points) to 84 s (bands at 320 k-points) on 16 vCPUs (AMD EPYC), summing to 4.9 min.", "Our DFT code, r²SCAN+rVV10 single point with band energies (24 atoms, 15 k-points, bands at 2 k-points): 29 s on 4 vCPUs (AMD EPYC).", "BoltzTraP2, band interpolation and Boltzmann transport (24 atoms, 6 bands, 416 irreducible k-points): 19 s on 4 vCPUs (AMD EPYC).", "Together these used 81 vCPU-minutes."]}}